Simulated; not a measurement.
{"formula": "CsSr2Br5", "space_group": "Immm", "property": "orbital make-up of the electronic states", "method": {"name": "r²SCAN+rVV10, with Löwdin's projections of the states", "program": "our DFT code", "known_error": "In our tests on 61 crystals, our DFT code and VASP agreed within 0.05 eV on a centre and 1 point on a share nine times in ten, but another choice of orbitals often changes a share by 10 to 60% of itself, and typically moves a centre by 0.1 eV, or by 0.3 for an early metal's d and 0.7 for a metal's p."}, "notes": ["Our DFT code projects the states on free atoms' orbitals, made orthogonal by Löwdin's method, and our own script averages over energy, so counts and shares are approximate.", "A shell's centre is the mean energy of the middle 80% of its filled states, over all its element's atoms, and its marks are the means around their 10% and 90% points. Its count includes its share of the bonds, so a formally empty shell has one too.", "Energies are from the valence-band top, and states are counted down to −17 eV. A shell may have gaps between its marks, so its centre is a mean and needn't be a level. Weight in a distant band can pull a mark far out, and the centre too.", "The shares of the highest filled and the lowest empty state are means over any states that are degenerate with them. Those within 0.3 eV can differ, since a flatter band nearby can outweigh that state.", "The empty d shell of Sr is projected on for the shares, and not for the counts.", "The empty d shell of Cs isn't projected on, so the other atoms' shares take in part of that weight.", "The d shell of Sr is wide enough to take in part of the neighbours' states, so its weight in the filled states can be too high.", "These states are calculated without spin–orbit coupling, which would split Br 4p and Cs 5p.", "The remaining notes are on the crystal's structure and ground state.", "The gap of a halide in r²SCAN+rVV10 is typically 25 to 35% too narrow, by our tests."], "caution": "Some of these results are doubtful; see the notes after them.", "structure": {"cell": {"a": 4.606, "b": 7.687, "c": 16.035}, "sites": [["Cs", "2a", 0, 0, 0], ["Sr", "4j", 0.5, 0, 0.3141], ["Br", "2d", 0.5, 0, 0.5], ["Br", "8l", 0, 0.2628, 0.3454]], "relaxed_in": "r²SCAN+rVV10", "starting_structure": "a calculated one from the Alexandria database"}, "values": {"filled_shells": {"Cs 5p": {"electrons_per_atom": 6.0, "centre_eV": -7.05, "lower_mark_eV": -7.2, "upper_mark_eV": -7.0}, "Br 4p": {"electrons_per_atom": 5.8, "centre_eV": -1.45, "lower_mark_eV": -2.4, "upper_mark_eV": -0.4}}, "shares_within_0.3_eV_of_the_valence_band_top_percent": {"Br 4p": 97, "Sr 4d": 2, "the rest": 1}, "shares_within_0.3_eV_of_the_conduction_band_bottom_percent": {"Sr 4d": 47, "Br 4p": 4, "the rest": 49}, "shares_of_the_highest_filled_state_percent": {"Br 4p": 99, "Sr 4d": 1}, "shares_of_the_lowest_empty_state_percent": {"Sr 4d": 4, "Br 4p": 1, "the rest": 96}}, "ground_state": {"method": "r²SCAN+rVV10", "program": "our DFT code", "energy_above_hull_meV_per_atom": 28, "magnetic_order": "none"}, "notes_on_the_results": {"notes": ["The highest energy at which Cs 5p holds most of the states is −6.91 eV, and the next band begins 4.00 eV above that.", "The rest of the states lies in shells that aren't named, such as most elements' outer s, or in no orbital, as between the atoms. At the conduction-band bottom it is so large that the named shells are a poor description. Most metals' empty p shells aren't projected on, so their neighbours' counts and shares take in part of that weight.", "The remaining notes are on the crystal's structure and ground state.", "The crystal lies 28 meV per atom above another structure of this formula, one built by analogy with a form of Sr₂InBr₅, in space group P2_1/c."]}, "run_times": {"this_property": ["Our DFT code, r²SCAN+rVV10 single point with density of states, 2 runs (8 atoms, 6×6×6 k-mesh, 13×13×13 k-mesh for the density of states): 21 s each on 16 vCPUs (AMD EPYC).", "Of these, the runs added for the analysis of the shells (methods run: r²SCAN+rVV10) used 5.6 vCPU-minutes.", "Of these, the runs added for the analysis of the band edges (methods run: r²SCAN+rVV10) used 5.6 vCPU-minutes.", "A calculation may also rest on runs that weren't added for it."]}}